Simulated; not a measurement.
{"formula": "Ba2GaAmSe5", "space_group": "P-1", "property": "electric field gradients and quadrupole couplings", "method": {"name": "r²SCAN+rVV10", "program": "dft", "known_error": "In our tests on 74 crystals, none a known magnet or with a U, 83 quadrupole couplings lay typically 10% from the measured ones, but small ones can be far off, and in four salts with nearly degenerate d orbitals Fe's Mössbauer splittings were mostly 1.6 to 3 times too large."}, "notes": ["The gradients are for atoms at rest. Vzz is the tensor's principal value of largest size. A coupling is the size of eQVzz/h, for the isotope's tabulated quadrupole moment Q (Stone, IAEA, INDC(NDS)-0833, 2021). A site's number counts its element's sites in the structure's order.", "Spin–orbit coupling is left out, which can move the gradients at and beside Am. In our tests it moved some heavy elements' by next to nothing, and Bi's in Bi₂Se₃ by over half.", "The gradients are those of the magnetic state, whose order, uneven filling of the orbitals or slight distortion can give a site a gradient or an asymmetry that the structure's symmetry forbids. Where it makes a site's atoms differ, the largest is given. An NQR line leaves out the hyperfine field of that order, which would split it.", "The remaining notes are on the crystal's structure and ground state.", "Nearly all the compounds of Am from which the hull is built are copies of like elements' compounds, so a missing competing phase is likelier than usual.", "A partly filled 5f shell has several states in r²SCAN, and a calculation can end in one that is up to 0.1 eV per atom above the lowest, with another gap and another ranking of the magnetic orders. In our tests against measurement, r²SCAN bound trivalent americium too weakly, by about 0.8 eV for each Am atom, and tetravalent by 0.4. So it can make americium divalent where it really isn't.", "The ground state's moments on americium are the spins alone, without the orbital moments that spin–orbit coupling brings. In trivalent americium, the usual kind, the orbital moment cancels the spin, so americium may really have no moment.", "r²SCAN puts the filled 5f levels of americium too high and the empty ones too low, which can close a gap, and then makes its magnetic order unreliable.", "r²SCAN+rVV10 can give a metal moments that are too large, or that the real one lacks, and can choose the wrong order."], "caution": "Some of these results are doubtful; see the notes after them.", "values": {"sites": {"Ba1": {"Vzz_1e21_V_per_m2": -4.44, "asymmetry": 0.53, "isotope": "137Ba", "quadrupole_coupling_size_MHz": 25.3, "highest_NQR_line_MHz": 13.2}, "Ba2": {"Vzz_1e21_V_per_m2": -6.85, "asymmetry": 0.83, "isotope": "137Ba", "quadrupole_coupling_size_MHz": 39.1, "highest_NQR_line_MHz": 21.7}, "Ga": {"Vzz_1e21_V_per_m2": 4.4, "asymmetry": 0.82, "Vzz_axis": "towards a neighbouring Se", "isotope": "69Ga", "quadrupole_coupling_size_MHz": 18.2, "highest_NQR_line_MHz": 10.1}, "Am": {"Vzz_1e21_V_per_m2": null}, "Se1": {"Vzz_1e21_V_per_m2": 23.1, "asymmetry": 0.12}, "Se2": {"Vzz_1e21_V_per_m2": 2.06, "asymmetry": 0.81}, "Se3": {"Vzz_1e21_V_per_m2": 16.4, "asymmetry": 0.23}, "Se4": {"Vzz_1e21_V_per_m2": 20.1, "asymmetry": 0.2}, "Se5": {"Vzz_1e21_V_per_m2": 20.9, "asymmetry": 0.16}}}, "structure": {"cell": {"a": 7.225, "b": 8.828, "c": 9.476, "alpha": 103.77, "beta": 102.2, "gamma": 107.85}, "sites": [["Ba", "2i", 0.1321, 0.4765, 0.2928], ["Ba", "2i", 0.1588, 0.9912, 0.2935], ["Ga", "2i", 0.3023, 0.3693, 0.6851], ["Am", "2i", 0.4988, 0.2358, 0.9975], ["Se", "2i", 0.0154, 0.7615, 0.5076], ["Se", "2i", 0.199, 0.9089, 0.9404], ["Se", "2i", 0.2034, 0.405, 0.9231], ["Se", "2i", 0.4754, 0.6475, 0.6809], ["Se", "2i", 0.4852, 0.1832, 0.6778]], "relaxed_in": "r²SCAN+rVV10", "starting_structure": "a guess, made by putting other elements into another crystal's structure, with its cell estimated from like compounds, by learned potentials and a fit to DFT's volumes"}, "ground_state": {"method": "r²SCAN+rVV10", "program": "dft", "energy_above_hull_meV_per_atom": 8, "magnetic_order": "ferromagnetic", "kind_of_order_is_decided_in_this_method": false}, "notes_on_the_results": {"notes": ["In 10²¹ V/m², Vzz comes out as +8.08 (asymmetry 0.52) at Am. That isn't given as a value, since the f shell may be partly filled, and this calculation can't be relied on for which of its orbitals are filled.", "By Löwdin's projections, Ga's p orbital along the axis of Vzz holds 0.58 electrons, and the two across it 0.62 each on average. These counts move charge from anions to cations, so they compare only between sites with like neighbours, and to about 0.03 electron. In our tests an imbalance of under 0.2 electron followed the gradient poorly.", "At Ba1, Ba2, Se1, Se2, Se3, Se4 and Se5, a coarser mesh of k-points may change the gradient by up to a quarter, or by 0.04 × 10²¹ V/m² where it is small.", "Where the asymmetry is near 1, Vzz's sign and axis say little.", "The remaining notes are on the crystal's structure and ground state.", "The magnetic order is undecided, since the lowest states are too close to rank with confidence.", "Spin–orbit coupling takes the ground state's density of states at the Fermi level from 0.21 to 0.26 per eV per atom."]}, "run_times": {"this_property": ["r²SCAN+rVV10 single point with electric field gradients, 2 runs (18 atoms, spin-polarised): 10 min (210 k-points) and 24 min (378 k-points) on 16 vCPUs (Intel Xeon).", "r²SCAN+rVV10 single point (18 atoms, 288 k-points, spin-polarised): 12 min on 16 vCPUs (Intel Xeon).", "Together these used 12 vCPU-hours."]}}